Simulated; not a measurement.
{"formula": "KTlI2", "space_group": "R-3m", "property": "relaxed structure and formation energy", "method": {"name": "r²SCAN+rVV10", "program": "our DFT code"}, "notes": ["A learned potential took the relaxation's first steps, and DFT finished it. No distortion of lower symmetry was looked for, except any that an order of spins or orbitals brings, so the crystal may be unstable against one.", "The values with spin–orbit coupling rest on a further run, with no atom moved. All the others leave it out. In our tests on six compounds, our DFT code and VASP differed by 0.01 eV per atom on average in the coupling's effect on the formation energy.", "The hull is built from a list of measured and predicted phases of these elements, in the same method. Most of those were relaxed by a learned potential and then loosely by DFT, which in a few left the potential's cell as it was.", "Without spin–orbit coupling, which lowers free atoms of Tl, Pb, Bi and Po, the cohesive energy is too high.", "The formation energy is relative to bcc K, hcp Tl and solid I₂.", "Without spin–orbit coupling, the gap in r²SCAN+rVV10 of a halide of Tl or Pb is typically about 10% too narrow.", "With spin–orbit coupling a gap in r²SCAN+rVV10 is usually too narrow, so it needn't be nearer the real one than the gap without."], "values": {"formation_energy_eV_per_atom": -1.193, "energy_above_hull_meV_per_atom": 15, "cohesive_energy_eV_per_atom": 2.74, "band_gap_eV": 3.36, "gap_is_direct": true, "least_direct_gap_eV": 3.36, "density_g_per_cm3": 4.84, "volume_Å3_per_atom": 42.69, "magnetic_order": "none", "formation_energy_with_spin_orbit_eV_per_atom": -1.143, "band_gap_with_spin_orbit_eV": 2.98, "least_direct_gap_with_spin_orbit_eV": 2.98, "dimensions_of_bonding": 3, "is_polar": false, "nearest_neighbours_Å": {"K–I": 3.49, "Tl–I": 3.5}, "neighbours": {"K": "6 I at 3.49 Å [KI₆ octahedron]", "Tl": "6 I at 3.50 Å [TlI₆ octahedron]", "I": "3 K at 3.49 Å and 3 Tl at 3.50 Å"}, "lowest_mixture_of_other_formulas": [{"formula": "KI", "space_group": "Fm-3m", "share_of_atoms": 0.5, "formation_energy_eV_per_atom": -1.693, "structure_is_from": "the Materials Project"}, {"formula": "TlI", "space_group": "Cmcm", "share_of_atoms": 0.5, "formation_energy_eV_per_atom": -0.724, "structure_is_from": "the Materials Project"}], "energy_above_that_mixture_meV_per_atom": 15}, "structure": {"cell": {"a": 4.926, "c": 24.371}, "sites": [["K", "3a", 0, 0, 0], ["Tl", "3b", 0, 0, 0.5], ["I", "6c", 0, 0, 0.2504]], "relaxed_in": "r²SCAN+rVV10", "before_relaxation": {"source": "a calculated one from the Alexandria database", "space_group": "R-3m", "cell": {"a": 5.038, "c": 24.787}, "sites": [["K", "3a", 0, 0, 0], ["Tl", "3b", 0, 0, 0.5], ["I", "6c", 0, 0, 0.2502]]}}, "notes_on_the_results": {"notes": ["Through its 6 I, Tl shares edges with 6 Tl. That count leaves out K.", "Another structure of this formula, one from OQMD in space group P4/mmm, lies 6 meV per atom below the crystal. That structure has a formation energy of −1.200 eV per atom and 42.2 Å³ per atom, and is listed with 4 atoms in its primitive cell. On its own mesh of k-points, that structure's gap is 2.8 eV in r²SCAN+rVV10.", "No moments survive from a start with parallel spins.", "The band gap is direct, at the zone-boundary point k = (0, 0, 1.5). Here k is in the reciprocal axes of the conventional cell."], "on_the_method": {"known_error": "On compounds with a large volume per atom in our tests, it missed measured formation enthalpies by 0.06 eV per atom and volumes by 1.7% on average. Its competing phases and elements may have used any of our builds. Put on one zero, their energies agreed within 0.13 meV per atom in nine of ten, but about one magnetic run in fifty ended in another state."}}, "run_times": {"relaxation_and_ground_state": ["The learned potential PET-MAD, first guess at the structure, which DFT may not use (4 atoms): 14 s on 4 vCPUs (AMD EPYC).", "Our DFT code, r²SCAN+rVV10 single point, 2 runs (4 atoms): 7 s (32 k-points) and 10 s (64 k-points, spin-polarised) on 4 vCPUs (Intel Xeon).", "Our DFT code, r²SCAN+rVV10 relaxation, 2 runs (4 atoms): 11 s (64 k-points, 5 steps) and 13 s (256 k-points, 2 steps) on 4 vCPUs (Intel Xeon).", "Our DFT code, r²SCAN+rVV10 single point with band energies, 2 runs (4 atoms, 64 k-points): 8 s (bands at 7 k-points) and 11 s (bands at 56 k-points) on 4 vCPUs (Intel Xeon).", "Our DFT code, r²SCAN+rVV10+SOC single point with band energies (4 atoms, 32 k-points, bands at 8 k-points): 11 s on 4 vCPUs (Intel Xeon).", "Our DFT code, r²SCAN+rVV10+SOC single point with band energies (4 atoms, 32 k-points, with a search for the band edges over many further k-points): 5 s on 16 vCPUs (Intel Xeon).", "Together these used 7.0 vCPU-minutes."]}}